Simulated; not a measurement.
{"material": "amorphous Al₀.₈Ge₀.₂O₁.₆ on Ge", "family": "amorphous insulators on silicon, germanium and other cubic channels", "design": {"channel": "Ge", "host": "Al", "guest": "Ge", "share": 0.2, "nitrogen": 0}, "what": "one periodic stack of amorphous Al₀.₈Ge₀.₂O₁.₆ and Ge(001), with two interfaces", "formula": "Al44Ge99O104", "method": "A stack is periodic, with two abrupt interfaces on Ge(001), and has no native oxide, interlayer, hydrogen or fixed charge. The insulator has just enough extra anions to take the electrons of the faces' cut bonds. The insulator was melted and quenched between the faces by the learned potential PET-MAD, with every mass set to 25 u, under restraints that keep the channel whole, its back bonds free of anions, the anions apart and the film unpolarised. Then r²SCAN relaxed it for up to about eight steps at one k-point, with the channel's inner planes held, and lined up the two sides by the potentials at their atoms. The insulator's edges are medians over 6 cells of the glass alone, which PET-MAD quenched and r²SCAN relaxed. They are from PBE0 with 1/ε∞ of exact exchange, in one snapshot of PET-MAD's zero-point and 300 K vibrations. The channel's edges are HSE06's at r²SCAN's lattice, with the valence edge raised as spin–orbit coupling raises r²SCAN's. The code is our DFT code, but for the channel's lattice and spin–orbit shift and the glass's ε∞, which are VASP's.", "check_against_measurements": {"summary": "This method failed its check, against internal photoemission from one group on 12 channels and photoemission from seven groups on silicon. Between channels, a change in the insulator's conduction edge over the channel's valence edge was 0.68 eV off (root mean square), where 0.5 was allowed and predicting no change gives 0.70. A change of insulator was 0.69 eV off for electrons, against 0.64, and 0.87 for holes, against 0.92. Without silica, both were about twice as far off as predicting no change. Against internal photoemission, the conduction edges of insulators other than silica lay 0.5 eV too low on silicon, on average, and 0.5 eV too high on germanium. Barriers for holes were 0.7 eV too high on average, and Al₂O₃'s and HfO₂'s on silicon 0.9 to 2.3 eV too high. Nine of the alloy channels weren't compared, SiGe among them. The channel's gap, which the barrier for electrons subtracts, is unchecked, as are the density, the permittivity and the bonds.", "properties": {}}, "caveats": ["The potential feels no long-range field, and it sets where the ions near the interface end up, and so the interface's dipole. Melting eight pairs again in r²SCAN moved their mean barriers by up to 0.7 eV, and the standard errors leave that out.", "A stack has a gap if r²SCAN gives it over 0.3 eV at its one k-point. The others are averaged in, and the mean is unsound if they are the majority.", "By our own rule, a cell is partly crystallised if its cations' strongest Bragg peak is over half a perfect crystal's. Glassy ones have 0.15 to 0.4 of it, and some lie between.", "The hybrid's gaps of these glasses can miss those of real films by about 2 eV either way. Silica's is 9.9 eV against a measured 8.9 (Afanas'ev and Stesmans, 2000)."], "against_photoemission": "This very pair wasn't compared. In the check's Al₂O₃ on Ge, the insulator's conduction edge over the channel's valence edge is 0.58 eV above one group's measured value, and the barrier for holes is 0.48 eV above what follows from that group's gap of the insulator. This design may miss by another amount.", "this_stack": {"electron_barrier_ev": 2.284, "hole_barrier_ev": 3.892, "r2scan_gap_at_one_k_point_ev": 0.925}, "mean_of_all_stacks": {"electron_barrier_ev": null, "hole_barrier_ev": null, "percent_with_a_gap": 40.0}, "partly_crystallised": false, "strongest_bragg_peak_of_the_cations": 0.198, "mean_atom_of_the_channel_faces": {"bonds_to_insulator_anions": 2.062, "bonds_to_insulator_cations": 0.188, "bonds_along_the_face": 0.0, "share_with_under_four_bonds": 0.0}, "largest_force_left_ev_angstrom": 0.076, "quench_ps": 13.8, "structure_from_learned_potential": {"lattice_angstrom": [[11.361, 0.0, 0.0], [0.0, 11.361, 0.0], [0.0, 0.0, 32.553]], "sites_fractional": [["Ge", 0.995, 0.9956, 0.4355], ["Ge", 0.2594, 0.2828, 0.4347], ["Ge", 0.9834, 0.4747, 0.4292], ["Ge", 0.245, 0.7688, 0.4361], ["Ge", 0.4737, 0.978, 0.4412], ["Ge", 0.7722, 0.2698, 0.4276], ["Ge", 0.4795, 0.4821, 0.4393], ["Ge", 0.7782, 0.7687, 0.4377], ["Ge", 0.1266, 0.3768, 0.3859], ["Ge", 0.3681, 0.124, 0.3974], ["Ge", 0.1171, 0.8782, 0.3901], ["Ge", 0.3709, 0.6261, 0.3963], ["Ge", 0.619, 0.3795, 0.3928], ["Ge", 0.8826, 0.1269, 0.3894], ["Ge", 0.6233, 0.8747, 0.3971], ["Ge", 0.8758, 0.626, 0.3921], ["Ge", 0.0039, 0.2481, 0.3461], ["Ge", 0.25, 0.0023, 0.3499], ["Ge", 0.9989, 0.7475, 0.3481], ["Ge", 0.2535, 0.507, 0.3483], ["Ge", 0.4972, 0.2463, 0.3512], ["Ge", 0.748, 0.9993, 0.3507], ["Ge", 0.5, 0.7491, 0.3518], ["Ge", 0.7462, 0.5024, 0.3495], ["Ge", 0.125, 0.125, 0.3054], ["Ge", 0.375, 0.375, 0.3054], ["Ge", 0.125, 0.625, 0.3054], ["Ge", 0.375, 0.875, 0.3054], ["Ge", 0.625, 0.125, 0.3054], ["Ge", 0.875, 0.375, 0.3054], ["Ge", 0.625, 0.625, 0.3054], ["Ge", 0.875, 0.875, 0.3054], ["Ge", 0.0, 0.0, 0.2617], ["Ge", 0.25, 0.25, 0.2617], ["Ge", 0.0, 0.5, 0.2617], ["Ge", 0.25, 0.75, 0.2617], ["Ge", 0.5, 0.0, 0.2617], ["Ge", 0.75, 0.25, 0.2617], ["Ge", 0.5, 0.5, 0.2617], ["Ge", 0.75, 0.75, 0.2617], ["Ge", 0.125, 0.375, 0.2181], ["Ge", 0.375, 0.125, 0.2181], ["Ge", 0.125, 0.875, 0.2181], ["Ge", 0.375, 0.625, 0.2181], ["Ge", 0.625, 0.375, 0.2181], ["Ge", 0.875, 0.125, 0.2181], ["Ge", 0.625, 0.875, 0.2181], ["Ge", 0.875, 0.625, 0.2181], ["Ge", 0.0, 0.25, 0.1745], ["Ge", 0.25, 0.0, 0.1745], ["Ge", 0.0, 0.75, 0.1745], ["Ge", 0.25, 0.5, 0.1745], ["Ge", 0.5, 0.25, 0.1745], ["Ge", 0.75, 0.0, 0.1745], ["Ge", 0.5, 0.75, 0.1745], ["Ge", 0.75, 0.5, 0.1745], ["Ge", 0.125, 0.125, 0.1309], ["Ge", 0.375, 0.375, 0.1309], ["Ge", 0.125, 0.625, 0.1309], ["Ge", 0.375, 0.875, 0.1309], ["Ge", 0.625, 0.125, 0.1309], ["Ge", 0.875, 0.375, 0.1309], ["Ge", 0.625, 0.625, 0.1309], ["Ge", 0.875, 0.875, 0.1309], ["Ge", 0.0058, 0.9896, 0.0882], ["Ge", 0.2531, 0.2566, 0.0845], ["Ge", 0.0043, 0.4957, 0.0857], ["Ge", 0.2532, 0.7498, 0.0862], ["Ge", 0.4992, 0.002, 0.085], ["Ge", 0.7504, 0.2537, 0.0886], ["Ge", 0.5055, 0.4923, 0.087], ["Ge", 0.7505, 0.7561, 0.0864], ["Ge", 0.1291, 0.3756, 0.037], ["Ge", 0.3852, 0.1386, 0.0401], ["Ge", 0.1268, 0.87, 0.0414], ["Ge", 0.3833, 0.6233, 0.045], ["Ge", 0.6213, 0.3605, 0.0415], ["Ge", 0.883, 0.1249, 0.0506], ["Ge", 0.6213, 0.8757, 0.0402], ["Ge", 0.8813, 0.6294, 0.046], ["Ge", 0.0232, 0.2078, 0.0013], ["Ge", 0.2403, 0.0181, 0.0041], ["Ge", 0.0213, 0.7222, 0.9971], ["Ge", 0.2442, 0.5292, 0.997], ["Ge", 0.5193, 0.2258, 0.9792], ["Ge", 0.7368, 0.0331, 0.0065], ["Ge", 0.5305, 0.7143, 0.9988], ["Ge", 0.7472, 0.5093, 0.007], ["O", 0.6207, 0.2462, 0.7003], ["O", 0.6751, 0.1465, 0.6205], ["O", 0.3745, 0.1813, 0.8424], ["Al", 0.5093, 0.6192, 0.5281], ["O", 0.6101, 0.4403, 0.6509], ["O", 0.8486, 0.4711, 0.9687], ["O", 0.8404, 0.0917, 0.6914], ["Al", 0.1491, 0.1332, 0.6056], ["O", 0.7433, 0.6078, 0.6173], ["Ge", 0.8914, 0.765, 0.9047], ["O", 0.1038, 0.6842, 0.7565], ["O", 0.2003, 0.3927, 0.7001], ["O", 0.2564, 0.5104, 0.6174], ["Ge", 0.7056, 0.1371, 0.6719], ["Al", 0.4021, 0.8011, 0.6711], ["Al", 0.7343, 0.3172, 0.8577], ["O", 0.7343, 0.7899, 0.9111], ["O", 0.8978, 0.6234, 0.8856], ["Al", 0.9267, 0.1874, 0.7997], ["O", 0.1619, 0.2677, 0.4781], ["O", 0.4549, 0.1588, 0.9313], ["Al", 0.6534, 0.8748, 0.6977], ["O", 0.3107, 0.0197, 0.7933], ["Al", 0.3257, 0.8761, 0.7681], ["Ge", 0.7732, 0.5164, 0.8065], ["Ge", 0.2553, 0.5514, 0.5648], ["O", 0.4782, 0.5881, 0.8061], ["Ge", 0.9969, 0.5207, 0.865], ["Al", 0.4113, 0.4935, 0.7675], ["O", 0.7217, 0.9483, 0.5198], ["O", 0.085, 0.0359, 0.4759], ["O", 0.1666, 0.6337, 0.6777], ["O", 0.885, 0.4439, 0.8348], ["O", 0.5578, 0.7795, 0.6687], ["Al", 0.4531, 0.0962, 0.5319], ["O", 0.1994, 0.743, 0.4879], ["O", 0.0824, 0.143, 0.5545], ["Ge", 0.8867, 0.5089, 0.7225], ["Ge", 0.5168, 0.3704, 0.6831], ["Al", 0.6393, 0.4922, 0.603], ["O", 0.789, 0.3048, 0.9073], ["O", 0.483, 0.4646, 0.7227], ["Al", 0.4533, 0.7385, 0.8184], ["Al", 0.1196, 0.7814, 0.5374], ["O", 0.1314, 0.1124, 0.9803], ["O", 0.427, 0.1972, 0.748], ["O", 0.0147, 0.4851, 0.6171], ["O", 0.2515, 0.8667, 0.5475], ["Al", 0.5917, 0.8799, 0.5449], ["Al", 0.558, 0.1393, 0.7366], ["O", 0.2651, 0.5407, 0.7633], ["O", 0.6056, 0.2304, 0.8609], ["O", 0.7467, 0.07, 0.8917], ["Al", 0.574, 0.7216, 0.9069], ["O", 0.8664, 0.6736, 0.7213], ["Al", 0.2606, 0.3727, 0.6494], ["O", 0.9685, 0.282, 0.7648], ["O", 0.7686, 0.8264, 0.6642], ["O", 0.0445, 0.0636, 0.6376], ["Al", 0.6829, 0.0956, 0.84], ["O", 0.5384, 0.5413, 0.4833], ["O", 0.3489, 0.8387, 0.717], ["Al", 0.0062, 0.3368, 0.6337], ["Al", 0.9143, 0.9341, 0.8246], ["O", 0.3336, 0.9501, 0.9701], ["O", 0.7031, 0.3819, 0.5737], ["O", 0.9781, 0.8286, 0.5344], ["Al", 0.8827, 0.5584, 0.6311], ["O", 0.7625, 0.9565, 0.821], ["Al", 0.7915, 0.1607, 0.9339], ["Al", 0.9079, 0.7726, 0.6769], ["Al", 0.8452, 0.8505, 0.5114], ["O", 0.3521, 0.6386, 0.5353], ["O", 0.6088, 0.0263, 0.6939], ["O", 0.9801, 0.3504, 0.5271], ["O", 0.9984, 0.8726, 0.7003], ["O", 0.0914, 0.1164, 0.7251], ["O", 0.5513, 0.0094, 0.8377], ["O", 0.5435, 0.5745, 0.5758], ["O", 0.5412, 0.3723, 0.9585], ["O", 0.6719, 0.1648, 0.9751], ["O", 0.7642, 0.6661, 0.8057], ["Al", 0.4221, 0.9886, 0.9288], ["O", 0.4849, 0.8549, 0.7836], ["Al", 0.1587, 0.0741, 0.7747], ["O", 0.2816, 0.0664, 0.6028], ["O", 0.7138, 0.1712, 0.4622], ["O", 0.0754, 0.513, 0.4695], ["O", 0.8841, 0.8922, 0.456], ["O", 0.3483, 0.9687, 0.884], ["O", 0.1624, 0.9167, 0.7633], ["Al", 0.8068, 0.7536, 0.7651], ["O", 0.3161, 0.1191, 0.513], ["O", 0.1999, 0.2317, 0.7765], ["O", 0.6643, 0.8193, 0.5844], ["Al", 0.6904, 0.0994, 0.5075], ["O", 0.4299, 0.3846, 0.8837], ["O", 0.1551, 0.2842, 0.6226], ["O", 0.6475, 0.6137, 0.9844], ["O", 0.1409, 0.6612, 0.5745], ["O", 0.0224, 0.4183, 0.903], ["O", 0.9324, 0.8354, 0.7815], ["O", 0.5894, 0.1728, 0.5436], ["O", 0.0004, 0.2767, 0.6839], ["Ge", 0.9941, 0.119, 0.683], ["O", 0.7743, 0.4663, 0.7559], ["Al", 0.1044, 0.3999, 0.5051], ["O", 0.4004, 0.3147, 0.6552], ["O", 0.7679, 0.729, 0.4891], ["Ge", 0.4584, 0.471, 0.9289], ["Al", 0.1132, 0.6108, 0.6288], ["Al", 0.3963, 0.0258, 0.8392], ["Al", 0.3332, 0.9317, 0.5896], ["Al", 0.352, 0.2417, 0.7918], ["O", 0.5643, 0.9364, 0.9353], ["O", 0.1324, 0.6249, 0.9781], ["Al", 0.1664, 0.1309, 0.5082], ["O", 0.5068, 0.7755, 0.5165], ["O", 0.4683, 0.9671, 0.562], ["O", 0.3619, 0.8673, 0.46], ["O", 0.948, 0.8682, 0.8711], ["O", 0.5426, 0.5617, 0.8952], ["Al", 0.1938, 0.6406, 0.7982], ["O", 0.0293, 0.4769, 0.7365], ["Al", 0.0936, 0.2967, 0.7331], ["O", 0.9027, 0.2609, 0.6047], ["O", 0.2251, 0.433, 0.5352], ["O", 0.6939, 0.8465, 0.7486], ["O", 0.8546, 0.4688, 0.6734], ["Al", 0.5034, 0.4701, 0.8427], ["O", 0.9658, 0.6888, 0.6376], ["O", 0.9289, 0.2299, 0.9565], ["O", 0.2988, 0.7527, 0.8059], ["O", 0.3203, 0.4945, 0.9502], ["O", 0.8078, 0.1643, 0.5411], ["Al", 0.7055, 0.9437, 0.9198], ["O", 0.4769, 0.7211, 0.9491], ["O", 0.0074, 0.0577, 0.8077], ["Al", 0.1643, 0.543, 0.7198], ["O", 0.8005, 0.2062, 0.8273], ["Al", 0.6724, 0.7457, 0.6284], ["O", 0.3492, 0.8182, 0.6236], ["Al", 0.9483, 0.229, 0.5544], ["Al", 0.9058, 0.3746, 0.9341], ["Ge", 0.7103, 0.2335, 0.5775], ["O", 0.9602, 0.783, 0.952], ["Al", 0.3468, 0.7907, 0.5129], ["O", 0.1129, 0.5772, 0.8378], ["Al", 0.464, 0.2321, 0.8819], ["O", 0.4203, 0.3808, 0.804], ["O", 0.8079, 0.0015, 0.9586], ["Ge", 0.0552, 0.8248, 0.7462], ["O", 0.5329, 0.035, 0.4874], ["O", 0.8726, 0.3758, 0.447], ["Al", 0.6209, 0.9357, 0.7927], ["O", 0.3741, 0.3733, 0.4538], ["O", 0.532, 0.7712, 0.8605], ["O", 0.645, 0.0834, 0.774], ["O", 0.6605, 0.4412, 0.8338]]}, "structure_after_r2scan": {"lattice_angstrom": [[11.361, 0.0, 0.0], [0.0, 11.361, 0.0], [0.0, 0.0, 32.553]], "sites_fractional": [["Ge", 0.9876, 0.9934, 0.4348], ["Ge", 0.2526, 0.2808, 0.4345], ["Ge", 0.9754, 0.4754, 0.4308], ["Ge", 0.2419, 0.7676, 0.435], ["Ge", 0.4675, 0.9741, 0.4399], ["Ge", 0.7677, 0.2668, 0.4288], ["Ge", 0.4726, 0.4775, 0.4382], ["Ge", 0.7708, 0.768, 0.436], ["Ge", 0.1194, 0.3785, 0.3871], ["Ge", 0.3623, 0.1225, 0.3977], ["Ge", 0.1135, 0.8782, 0.3901], ["Ge", 0.3666, 0.6241, 0.3961], ["Ge", 0.6154, 0.376, 0.3934], ["Ge", 0.8786, 0.1283, 0.3896], ["Ge", 0.6183, 0.8745, 0.3963], ["Ge", 0.8726, 0.6264, 0.3923], ["Ge", 0.0023, 0.2471, 0.3459], ["Ge", 0.248, 0.0008, 0.3492], ["Ge", 0.9973, 0.7458, 0.3477], ["Ge", 0.25, 0.5039, 0.3479], ["Ge", 0.4949, 0.2445, 0.3508], ["Ge", 0.7471, 0.9986, 0.3501], ["Ge", 0.4972, 0.7469, 0.3509], ["Ge", 0.7442, 0.4998, 0.3495], ["Ge", 0.125, 0.125, 0.3054], ["Ge", 0.375, 0.375, 0.3054], ["Ge", 0.125, 0.625, 0.3054], ["Ge", 0.375, 0.875, 0.3054], ["Ge", 0.625, 0.125, 0.3054], ["Ge", 0.875, 0.375, 0.3054], ["Ge", 0.625, 0.625, 0.3054], ["Ge", 0.875, 0.875, 0.3054], ["Ge", 0.0, 0.0, 0.2617], ["Ge", 0.25, 0.25, 0.2617], ["Ge", 0.0, 0.5, 0.2617], ["Ge", 0.25, 0.75, 0.2617], ["Ge", 0.5, 0.0, 0.2617], ["Ge", 0.75, 0.25, 0.2617], ["Ge", 0.5, 0.5, 0.2617], ["Ge", 0.75, 0.75, 0.2617], ["Ge", 0.125, 0.375, 0.2181], ["Ge", 0.375, 0.125, 0.2181], ["Ge", 0.125, 0.875, 0.2181], ["Ge", 0.375, 0.625, 0.2181], ["Ge", 0.625, 0.375, 0.2181], ["Ge", 0.875, 0.125, 0.2181], ["Ge", 0.625, 0.875, 0.2181], ["Ge", 0.875, 0.625, 0.2181], ["Ge", 0.0, 0.25, 0.1745], ["Ge", 0.25, 0.0, 0.1745], ["Ge", 0.0, 0.75, 0.1745], ["Ge", 0.25, 0.5, 0.1745], ["Ge", 0.5, 0.25, 0.1745], ["Ge", 0.75, 0.0, 0.1745], ["Ge", 0.5, 0.75, 0.1745], ["Ge", 0.75, 0.5, 0.1745], ["Ge", 0.125, 0.125, 0.1309], ["Ge", 0.375, 0.375, 0.1309], ["Ge", 0.125, 0.625, 0.1309], ["Ge", 0.375, 0.875, 0.1309], ["Ge", 0.625, 0.125, 0.1309], ["Ge", 0.875, 0.375, 0.1309], ["Ge", 0.625, 0.625, 0.1309], ["Ge", 0.875, 0.875, 0.1309], ["Ge", 0.0035, 0.9909, 0.0889], ["Ge", 0.2512, 0.2573, 0.085], ["Ge", 0.0035, 0.4963, 0.0865], ["Ge", 0.2511, 0.7506, 0.0868], ["Ge", 0.4964, 0.0032, 0.0857], ["Ge", 0.7488, 0.2538, 0.0889], ["Ge", 0.5031, 0.493, 0.0868], ["Ge", 0.7491, 0.7571, 0.087], ["Ge", 0.1242, 0.3749, 0.0371], ["Ge", 0.3791, 0.1362, 0.041], ["Ge", 0.1212, 0.8685, 0.0423], ["Ge", 0.3793, 0.6237, 0.0447], ["Ge", 0.62, 0.361, 0.0418], ["Ge", 0.8781, 0.1229, 0.0508], ["Ge", 0.6166, 0.8749, 0.0405], ["Ge", 0.8775, 0.6275, 0.0475], ["Ge", 0.017, 0.2062, 0.0022], ["Ge", 0.2338, 0.0168, 0.0066], ["Ge", 0.0146, 0.7213, 0.9991], ["Ge", 0.2378, 0.5301, 0.9978], ["Ge", 0.5175, 0.2305, 0.9834], ["Ge", 0.7333, 0.0302, 0.007], ["Ge", 0.5276, 0.7132, 0.999], ["Ge", 0.7442, 0.509, 0.0086], ["O", 0.6136, 0.2386, 0.7013], ["O", 0.663, 0.1363, 0.6216], ["O", 0.3645, 0.1766, 0.844], ["Al", 0.4985, 0.606, 0.5276], ["O", 0.5979, 0.4364, 0.6516], ["O", 0.8424, 0.4681, 0.9697], ["O", 0.833, 0.0822, 0.691], ["Al", 0.1452, 0.1227, 0.6058], ["O", 0.7327, 0.5983, 0.6175], ["Ge", 0.8826, 0.762, 0.9065], ["O", 0.096, 0.6779, 0.7575], ["O", 0.1908, 0.3846, 0.7008], ["O", 0.2467, 0.501, 0.618], ["Ge", 0.6974, 0.1287, 0.6727], ["Al", 0.3923, 0.7959, 0.6724], ["Al", 0.7217, 0.3098, 0.8595], ["O", 0.7238, 0.7864, 0.912], ["O", 0.8924, 0.6211, 0.8871], ["Al", 0.9146, 0.1826, 0.8], ["O", 0.1538, 0.2614, 0.4777], ["O", 0.4475, 0.1606, 0.9349], ["Al", 0.6443, 0.8658, 0.6995], ["O", 0.3001, 0.0122, 0.7956], ["Al", 0.3157, 0.8708, 0.7692], ["Ge", 0.7658, 0.5107, 0.8086], ["Ge", 0.2448, 0.5406, 0.565], ["O", 0.4693, 0.5811, 0.8067], ["Ge", 0.9908, 0.5174, 0.8664], ["Al", 0.4025, 0.486, 0.7682], ["O", 0.7123, 0.9367, 0.5207], ["O", 0.0717, 0.0307, 0.4772], ["O", 0.1588, 0.6254, 0.6781], ["O", 0.8803, 0.4413, 0.836], ["O", 0.5474, 0.7704, 0.6711], ["Al", 0.4442, 0.0857, 0.5305], ["O", 0.1949, 0.7372, 0.4868], ["O", 0.077, 0.1315, 0.5553], ["Ge", 0.8761, 0.5019, 0.7244], ["Ge", 0.5092, 0.3625, 0.684], ["Al", 0.6301, 0.4817, 0.6031], ["O", 0.7797, 0.3002, 0.9086], ["O", 0.4762, 0.4562, 0.7239], ["Al", 0.4463, 0.7321, 0.8183], ["Al", 0.1125, 0.7712, 0.5364], ["O", 0.1246, 0.1101, 0.9822], ["O", 0.4194, 0.1895, 0.7498], ["O", 0.0043, 0.4742, 0.6197], ["O", 0.2444, 0.8541, 0.5481], ["Al", 0.584, 0.8664, 0.5451], ["Al", 0.5503, 0.1324, 0.7378], ["O", 0.2565, 0.5339, 0.7637], ["O", 0.5932, 0.2247, 0.8622], ["O", 0.7356, 0.0667, 0.8925], ["Al", 0.5682, 0.7138, 0.9062], ["O", 0.8585, 0.6669, 0.724], ["Al", 0.2532, 0.3644, 0.6504], ["O", 0.9582, 0.2764, 0.7652], ["O", 0.7584, 0.8148, 0.6661], ["O", 0.0448, 0.052, 0.6393], ["Al", 0.6716, 0.0907, 0.8403], ["O", 0.5331, 0.5311, 0.483], ["O", 0.3374, 0.8332, 0.7181], ["Al", 0.0027, 0.3241, 0.6334], ["Al", 0.9048, 0.9295, 0.8263], ["O", 0.3246, 0.947, 0.9721], ["O", 0.6987, 0.368, 0.5769], ["O", 0.9711, 0.8194, 0.5335], ["Al", 0.8712, 0.5473, 0.6329], ["O", 0.7529, 0.9506, 0.8224], ["Al", 0.7847, 0.1557, 0.9349], ["Al", 0.8984, 0.7625, 0.6786], ["Al", 0.8394, 0.8441, 0.5096], ["O", 0.3413, 0.626, 0.5347], ["O", 0.6017, 0.0181, 0.6959], ["O", 0.9692, 0.3323, 0.5273], ["O", 0.9866, 0.8645, 0.7021], ["O", 0.0819, 0.1093, 0.726], ["O", 0.5411, 0.0028, 0.8388], ["O", 0.5314, 0.5565, 0.5748], ["O", 0.5333, 0.375, 0.9595], ["O", 0.6679, 0.1619, 0.9771], ["O", 0.7557, 0.6606, 0.808], ["Al", 0.4159, 0.991, 0.9324], ["O", 0.4762, 0.8494, 0.7838], ["Al", 0.1482, 0.0681, 0.7757], ["O", 0.2782, 0.0576, 0.6025], ["O", 0.7178, 0.1656, 0.4644], ["O", 0.0629, 0.5078, 0.4731], ["O", 0.8742, 0.8922, 0.4553], ["O", 0.3434, 0.9709, 0.8874], ["O", 0.1522, 0.9109, 0.7646], ["Al", 0.7985, 0.7475, 0.7673], ["O", 0.3073, 0.1101, 0.5121], ["O", 0.1908, 0.2245, 0.7777], ["O", 0.6469, 0.8104, 0.5872], ["Al", 0.6818, 0.088, 0.5073], ["O", 0.4188, 0.3797, 0.8847], ["O", 0.1511, 0.2731, 0.6236], ["O", 0.6457, 0.6143, 0.9862], ["O", 0.1307, 0.651, 0.5746], ["O", 0.0145, 0.4153, 0.9046], ["O", 0.9243, 0.8285, 0.7839], ["O", 0.5789, 0.1631, 0.5438], ["O", 0.9923, 0.2684, 0.6842], ["Ge", 0.9872, 0.1105, 0.6832], ["O", 0.7648, 0.4591, 0.7583], ["Al", 0.0912, 0.3887, 0.5058], ["O", 0.3921, 0.3052, 0.657], ["O", 0.7617, 0.7239, 0.4873], ["Ge", 0.4477, 0.468, 0.9293], ["Al", 0.103, 0.6013, 0.6295], ["Al", 0.3865, 0.0212, 0.8412], ["Al", 0.3269, 0.9222, 0.5891], ["Al", 0.3426, 0.2348, 0.7931], ["O", 0.5579, 0.9404, 0.9401], ["O", 0.1256, 0.6256, 0.9795], ["Al", 0.1577, 0.1249, 0.5078], ["O", 0.4985, 0.7623, 0.5169], ["O", 0.4595, 0.9555, 0.5599], ["O", 0.3591, 0.8624, 0.46], ["O", 0.9371, 0.8677, 0.8737], ["O", 0.532, 0.5569, 0.895], ["Al", 0.1865, 0.6338, 0.7988], ["O", 0.0199, 0.4708, 0.7372], ["Al", 0.0836, 0.2887, 0.7335], ["O", 0.9005, 0.2443, 0.6063], ["O", 0.2095, 0.4196, 0.5376], ["O", 0.6858, 0.8401, 0.7505], ["O", 0.8379, 0.4635, 0.6759], ["Al", 0.4938, 0.4631, 0.8434], ["O", 0.9553, 0.6776, 0.6395], ["O", 0.922, 0.2264, 0.9574], ["O", 0.2913, 0.7464, 0.8067], ["O", 0.3102, 0.4955, 0.9503], ["O", 0.7976, 0.1484, 0.5436], ["Al", 0.6954, 0.941, 0.9209], ["O", 0.475, 0.7182, 0.9492], ["O", 0.9961, 0.0537, 0.8089], ["Al", 0.155, 0.5352, 0.7202], ["O", 0.7897, 0.2026, 0.8283], ["Al", 0.6622, 0.7353, 0.6304], ["O", 0.3415, 0.8132, 0.6249], ["Al", 0.9391, 0.2127, 0.5557], ["Al", 0.8971, 0.3706, 0.935], ["Ge", 0.6964, 0.2193, 0.5776], ["O", 0.944, 0.779, 0.9552], ["Al", 0.3397, 0.7811, 0.5124], ["O", 0.1083, 0.5727, 0.8394], ["Al", 0.4524, 0.2267, 0.8843], ["O", 0.4108, 0.3742, 0.8049], ["O", 0.8017, 0.9986, 0.9588], ["Ge", 0.0453, 0.8179, 0.7478], ["O", 0.5279, 0.0315, 0.4861], ["O", 0.864, 0.3767, 0.448], ["Al", 0.6116, 0.929, 0.7941], ["O", 0.3656, 0.3716, 0.4542], ["O", 0.5254, 0.7668, 0.8603], ["O", 0.6359, 0.0785, 0.7761], ["O", 0.6526, 0.4355, 0.8359]]}, "definitions": "The barrier for holes is the channel's valence edge less the insulator's, and that for electrons is the insulator's conduction edge less the channel's. By our own rule, the glass's valence edge passes over one filled level for every 20 anions, which in oxides usually puts it 0.2 to 0.7 eV under the highest, and with nitrogen can put it further. Its conduction edge passes over up to as many empty levels that are spread over fewer than ten atoms.", "notes_on_the_results": {"why_null": "Most of this design's stacks have no gap, so charge can cross their interfaces and pin the line-up. The mean barriers are left null, as are those of each stack with no gap."}, "run_times": ["r²SCAN and HSE06 on the channel's crystal in our DFT code (8 atoms): 44 s on 16 vCPUs (Intel Xeon).", "melt, quench and vibrations of the glass with PET-MAD, 6 runs (117 atoms): 2,836 to 7,201 s each on 4 vCPUs (AMD EPYC).", "r²SCAN relaxation of the glass in our DFT code, 6 runs (117 atoms): 116 to 403 s each on 16 vCPUs (AMD EPYC, Intel Xeon).", "levels of the glass in our DFT code, once with HSE06 and twice with dielectric-dependent PBE0, 6 runs (117 atoms): 180 to 620 s each on 16 vCPUs (AMD EPYC, Intel Xeon).", "melt and quench of the insulator on the channel with PET-MAD, 10 runs (247 atoms): 576 to 3,037 s each on 16 vCPUs (AMD EPYC, Intel Xeon).", "r²SCAN relaxation of the stack in our DFT code, 10 runs (247 atoms): 176 to 418 s each on 16 vCPUs (AMD EPYC, Intel Xeon)."]}